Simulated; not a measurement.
{"material": "a (001) superlattice of anatase TiO₂ and SnO₂, with 5 and 1 planes of cations in turn, stress-free", "wanted": "its permittivity, soft modes and gap, as a capacitor's dielectric", "series": ["a (001) superlattice of anatase TiO₂ and SnO₂, stress-free: the number of planes of each changes", "a (001) superlattice of anatase TiO₂ and another oxide, with 5 and 1 planes of cations in turn, stress-free: that oxide changes"], "method": "Plane-wave PAW DFT in VASP 6.6.1 (a patched build, r10), at 0 K and without spin, in a neutral periodic cell, Ti₁₀Sn₂O₂₄. It has a cutoff of 600 eV, mostly the GW potentials, a correction for Pulay stress, and 16 k-points, moved a quarter of a step off Γ. The learned potential PET-MAD searched for distortions from 34 shaken starts, and PBEsol relaxed its lowest minimum. Each functional relaxed the atoms and the lattice itself, and went on downhill wherever a vibration at Γ was unstable, alone or with a strain, whose stiffness was taken from the learned potential. So only distortions with this cell's period were tried. Force constants are by central differences: along all 105 directions in PBEsol, and along the soft and polar ones (22 in r²SCAN+rVV10 and 22 in the LDA) in the others, with PBEsol's between the rest. Optical permittivities and Born charges are by perturbation theory, which VASP doesn't have for meta-GGAs. So each permittivity that is labelled r²SCAN+rVV10 has that functional's structure and forces, but PBEsol's optical part and Born charges on that structure. For fields of 1 MV/cm, the atoms are relaxed at fixed strain under the field's forces on their zero-field Born charges, with the symmetry that the field leaves. Gaps are on a finer mesh through Γ. A hybrid's is for the r²SCAN+rVV10 structure, as PBEsol's gap there plus the hybrid's change from it on a coarse mesh. The dielectric-dependent hybrid is PBE0 with its share of exact exchange set to 1 over PBEsol's mean optical permittivity there.", "definitions": "Permittivities are relative and at fixed strain, for one domain with classical ions at 0 K, and have no part from moving walls, hopping defects or carriers. a, b and c are the conventional axes of the ideal anatase structure, as this cell deforms them. Where it shears them, values along a, b and c are along the three perpendicular directions that lie nearest to them. A mean is a third of the trace. A numerical range is for every force constant being 0.1 eV/Å² stiffer or softer, and a permittivity is given as over a value where a direction that carries a dipole is too flat to resolve. The permittivity between two fields is the change in electric displacement over the change in field, each applied to the relaxed cell. An axis's soft mode is the lowest transverse vibration that gives at least a tenth of the ions' permittivity along it, or else the one that gives most. Where several give about a tenth, a slight change in the forces can change which that is. A negative frequency is an imaginary one. A polar distortion is one that allows a polarisation which the ions on their ideal sites wouldn't, and may be only a dopant's off-centring. Shifts are from the nearest ideal sites, less the anions' mean shift. Their polarisation has no part from the electrons, and includes that of the atoms that move around a dopant or vacancy, which isn't ferroelectricity. Space groups hold within 0.012 Å, and coordinations are Hoppe's effective ones. A cell's framework is the bonds of the cations on Ti's sites, up to 1.3 times each one's mean length. The cell counts as its phase while it keeps most of the ideal framework's bonds, gains few others, and keeps roughly its shape, so it may be tilted, distorted, or rebuilt around a dopant.", "known_errors": ["Against measurements, where the first method is judged by marks that were set beforehand. In these checks alone, a cell with any polar distortion counts as having a 1/ε of 0, since none of the measured crystals is ferroelectric.", "1/ε of rutile, anatase, SnO₂ and GeO₂ at room temperature, in r²SCAN+rVV10, PBEsol and the LDA: 7 values are off by a mean 27%, 31% and 21%, or with signs −23%, −31% and −19% (mark 20%). That misses.", "1/ε of rutile, titanates and BaZrO₃ under 50 K, in r²SCAN+rVV10, PBEsol and the LDA: 6 values are off by a mean 32%, 49% and 31%, or with signs −27%, −49% and −2.7% (mark 20%). That misses.", "1/ε between undoped oxides or their axes, in r²SCAN+rVV10, PBEsol and the LDA: 20 changes are off by 23%, 24% and 26% of their mean size (mark 50%); the sign is right in 20, 20 and 20 of 20 (mark 80%). That passes. Scored again afterwards, with each polar cell's own permittivity: 20 changes are off by 24%, 26% and 26% of their mean size; the sign is right in 20, 19 and 20 of 20.", "SrTiO₃'s permittivity between ±1 MV/cm at room temperature, from a fit that is probably extrapolated, and which of two directions in rutile a field lowers more, in r²SCAN+rVV10, PBEsol and the LDA: 1 value is off by 39%, 54% and 17%, or with signs 39%, 54% and 17% (mark 30%); the sign is right in 1, 1 and 1 of 1 (mark 100%). That misses.", "Undoped oxides' soft modes at room temperature, in r²SCAN+rVV10, PBEsol and the LDA: 11 values are off by a mean 17%, 27% and 15%, or with signs −14%, −27% and −9% (mark 15%). That misses.", "Undoped oxides' lattice constants at room temperature, in r²SCAN+rVV10, PBEsol and the LDA: 12 values are off by a mean 0.2%, 0.3% and 1.2%, or with signs −0.2%, −0.3% and −1.2% (mark 0.5%). That passes.", "Undoped oxides' optical permittivity, which for the first method is PBEsol's on its structure, in r²SCAN+rVV10, PBEsol and the LDA: 7 values are off by a mean 15%, 16% and 15%, or with signs 15%, 16% and 15% (mark 10%). That misses.", "Undoped oxides' gaps, mostly optical ones, in HSE06, the dielectric-dependent hybrid, r²SCAN+rVV10, PBEsol and the LDA: 18 values are off by a mean 8%, 6%, 29%, 42% and 40%, or with signs −2.6%, 3.0%, −29%, −42% and −40% (mark 10%); 11 changes are off by 38%, 20%, 38%, 48% and 43% of their mean size (mark 50%); the sign is right in 10, 11, 10, 9 and 10 of 11 (mark 80%). That passes.", "No superlattice has a check against measurements.", "A ferroelectric cell's permittivity is that of one frozen domain. So a dopant or strain that makes it more polar can lower it here, and yet raise it at room temperature, by bringing the Curie point nearer. No such permittivity has a check against measurements.", "A finer k-mesh moved a soft mode's force constant by up to 0.1 eV/Å² in rutile, anatase and SrTiO₃, which is about 3% of a permittivity of 100, and 30% of one of 1,000. Equivalent axes can differ by as much. Four cases were repeated whole on finer meshes, which moved their gaps by under 1%.", "In the first 63 repeats in Quantum ESPRESSO, with other potentials, PBEsol's 1/ε differed by a median 3%. Soft crystals differed more: KTaO₃'s permittivity was about 330 here and 2,500 there, and BaO's 109 and 75.", "The learned potential slightly favours polar forms. Of the first 135 cells that were searched again from another seed, two ended lower, by 1 and 4 meV per formula unit. "], "static_permittivity_normal_to_the_layers": {"r²SCAN+rVV10": 20.5, "PBEsol": 21.3, "LDA": 20.1}, "static_permittivity_along_a_b_c": {"r²SCAN+rVV10": [58.1, 58.1, 20.5], "PBEsol": [64.8, 64.8, 21.3], "LDA": [51.5, 51.5, 20.1]}, "mean_static_permittivity": {"r²SCAN+rVV10": 45.6, "PBEsol": 50.3, "LDA": 41.1}, "optical_permittivity_along_a_b_c": {"PBEsol on the r²SCAN+rVV10 structure": [6.36, 6.36, 5.82], "PBEsol": [6.35, 6.35, 5.82], "LDA": [6.37, 6.37, 5.8]}, "normal to the layers": {"static_permittivity's_numerical_range": {"r²SCAN+rVV10": [20.4, 20.6], "PBEsol": [21.2, 21.4], "LDA": [20.0, 20.2]}, "permittivity_between_fields_of_±1_MV_per_cm": {"r²SCAN+rVV10": 20.5, "PBEsol": 21.3, "LDA": 20.1}, "polarisation_gained_in_each_field_uC_per_cm2": {"r²SCAN+rVV10": [1.72, 1.72], "PBEsol": [1.8, 1.8], "LDA": [1.69, 1.69]}, "energy_stored_in_each_field_J_per_cm3": {"r²SCAN+rVV10": [0.85, 0.85], "PBEsol": [0.9, 0.9], "LDA": [0.85, 0.85]}}, "soft_mode_along_a_b_c_per_cm": {"r²SCAN+rVV10": [114, 114, 363], "PBEsol": [107, 107, 348], "LDA": [237, 237, 359]}, "its_share_of_the_ions'_permittivity": {"r²SCAN+rVV10": [0.11, 0.11, 0.49], "PBEsol": [0.14, 0.14, 0.38], "LDA": [0.6, 0.6, 0.3]}, "the_cell's_lowest_and_highest_optical_vibration_per_cm": {"PBEsol": [50, 808]}, "gap_eV": {"r²SCAN+rVV10": 2.47, "PBEsol": 2.07, "LDA": 2.05, "HSE06": 3.62, "dielectric-dependent hybrid": 3.53}, "dielectric-dependent_hybrid's_share_of_exact_exchange": 0.162, "space_group": {"r²SCAN+rVV10": "I-4m2", "PBEsol": "I-4m2", "LDA": "I-4m2"}, "a_b_c_A": {"r²SCAN+rVV10": [3.799, 3.799, 9.741], "PBEsol": [3.794, 3.794, 9.793], "LDA": [3.764, 3.764, 9.709]}, "angles_deg": {"r²SCAN+rVV10": [90.0, 90.0, 90.0], "PBEsol": [90.0, 90.0, 90.0], "LDA": [90.0, 90.0, 90.0]}, "volume_per_formula_unit_A3": {"r²SCAN+rVV10": 35.14, "PBEsol": 35.24, "LDA": 34.4}, "mean_polar_shift_of_Ti_along_a_b_c_A": {"r²SCAN+rVV10": [0.0, 0.0, 0.0], "PBEsol": [0.0, 0.0, 0.0], "LDA": [0.0, 0.0, 0.0]}, "what_explains_them_in_r²SCAN+rVV10": {"by_element": {"Ti": {"mean_bond_A": 1.952, "shortest_bond_A": 1.938, "coordination": 6.0, "largest_shift_A": 0.15, "mean_PBEsol_born_charge_along_a_b_c_e": [6.51, 6.51, 5.39]}, "Sn": {"mean_bond_A": 2.022, "shortest_bond_A": 1.986, "coordination": 5.7, "largest_shift_A": 0.0, "mean_PBEsol_born_charge_along_a_b_c_e": [3.98, 3.98, 5.4]}, "O": {"largest_shift_A": 0.17, "mean_PBEsol_born_charge_along_a_b_c_e": [-3.05, -3.05, -2.69]}}, "framework's_bonds": {"ideal": 72, "lost": 0, "new": 0}, "valence_edge": {"over_the_mean_potential_at_the_oxygen_cores_eV": 122.33, "elements'_shares": {"O": 0.97}}, "conduction_edge": {"over_the_mean_potential_at_the_oxygen_cores_eV": 124.79, "elements'_shares": {"Ti": 0.98}}}, "changes": {"from": "anatase TiO₂, stress-free", "1000 over the mean static permittivity": {"r²SCAN+rVV10": 0.9, "PBEsol": 0.6, "LDA": 1.9, "methods_agree_on_the_sign": "yes"}, "the gap, in eV": {"r²SCAN+rVV10": -0.08, "PBEsol": -0.07, "LDA": -0.06, "HSE06": -0.07, "dielectric-dependent hybrid": 0.03, "methods_agree_on_the_sign": "no"}}, "r²SCAN+rVV10_structure": {"cell_A": [[3.799, 3.799, 0.0], [3.799, -3.799, 0.0], [-1.899, -1.899, -14.612]], "fractional_positions": {"Ti": "0.1642 0.7500 0.8284; 0.1720 0.5000 0.3439; 0.0025 0.2500 0.5050; 0.6642 0.2500 0.8284; 0.3333 0.0000 0.6667; 0.6720 0.0000 0.3439; 0.9947 0.0000 0.9894; 0.5025 0.7500 0.5050; 0.8333 0.5000 0.6667; 0.4947 0.5000 0.9894", "Sn": "0.3333 0.2500 0.1667; 0.8333 0.7500 0.1667", "O": "0.4275 0.5000 0.8549; 0.0965 0.7500 0.6930; 0.2315 0.7500 0.9629; 0.1032 0.5000 0.2063; 0.0701 0.2500 0.6403; 0.2392 0.5000 0.4784; 0.9275 0.0000 0.8549; 0.5965 0.2500 0.6930; 0.7315 0.2500 0.9629; 0.4009 0.0000 0.8019; 0.2657 0.0000 0.5315; 0.6032 0.0000 0.2063; 0.2600 0.2500 0.0199; 0.4067 0.2500 0.3134; 0.7392 0.0000 0.4784; 0.0635 0.0000 0.1270; 0.4352 0.7500 0.3704; 0.5701 0.7500 0.6403; 0.9009 0.5000 0.8019; 0.7657 0.5000 0.5315; 0.9352 0.2500 0.3704; 0.7600 0.7500 0.0199; 0.9067 0.7500 0.3134; 0.5635 0.5000 0.1270"}}, "run_times": ["a search with the learned potential PET-MAD, 3 runs (24 to 36 atoms): 56 to 167 s each on 16 vCPUs (AMD EPYC).", "PBEsol relaxation in VASP, 2 runs (36 atoms): 426 to 571 s each on 32 vCPUs (AMD EPYC).", "PBEsol forces on displaced atoms in VASP, 4 runs (36 atoms): 1,452 to 2,203 s each on 32 vCPUs (AMD EPYC, Intel Xeon).", "r²SCAN+rVV10 relaxation in VASP (36 atoms): 2,040 s on 32 vCPUs (AMD EPYC).", "PBEsol permittivity and Born charges by perturbation theory in VASP, 2 runs (36 atoms): 3,408 to 3,459 s each on 32 vCPUs (AMD EPYC, Intel Xeon).", "r²SCAN+rVV10 forces on displaced atoms in VASP, 6 runs (36 atoms): 1,060 to 1,804 s each on 32 vCPUs (AMD EPYC, Intel Xeon).", "r²SCAN+rVV10 relaxation under constant forces in VASP (36 atoms): 1,579 s on 32 vCPUs (AMD EPYC).", "r²SCAN+rVV10 levels on a fine mesh in VASP (36 atoms): 490 s on 32 vCPUs (AMD EPYC).", "PBEsol relaxation under constant forces in VASP (36 atoms): 283 s on 32 vCPUs (Intel Xeon).", "PBEsol levels on a fine mesh in VASP, 2 runs (36 atoms): 302 to 320 s each on 32 vCPUs (AMD EPYC).", "LDA relaxation in VASP (36 atoms): 808 s on 32 vCPUs (AMD EPYC).", "LDA forces on displaced atoms in VASP, 3 runs (36 atoms): 272 to 1,626 s each on 32 vCPUs (AMD EPYC, Intel Xeon).", "LDA permittivity and Born charges by perturbation theory in VASP (36 atoms): 3,632 s on 32 vCPUs (AMD EPYC).", "LDA relaxation under constant forces in VASP (36 atoms): 751 s on 32 vCPUs (AMD EPYC).", "LDA levels on a fine mesh in VASP (36 atoms): 161 s on 32 vCPUs (Intel Xeon).", "HSE06 single point in VASP, 3 runs (24 to 36 atoms): 485 to 1,494 s each on 32 vCPUs (AMD EPYC, Intel Xeon).", "dielectric-dependent hybrid single point in VASP (36 atoms): 1,232 s on 32 vCPUs (Intel Xeon).", "PBEsol relaxation in VASP, 4 runs (24 atoms): 154 to 585 s each on 16 vCPUs (AMD EPYC, Intel Xeon).", "PBEsol forces on displaced atoms in VASP, 2 runs (24 atoms): 558 to 758 s each on 16 vCPUs (AMD EPYC).", "r²SCAN+rVV10 relaxation in VASP, 3 runs (24 atoms): 640 to 1,258 s each on 16 vCPUs (AMD EPYC, Intel Xeon).", "PBEsol permittivity and Born charges by perturbation theory in VASP, 2 runs (24 atoms): 895 to 1,533 s each on 16 vCPUs (AMD EPYC).", "r²SCAN+rVV10 forces on displaced atoms in VASP, 3 runs (24 atoms): 772 to 898 s each on 16 vCPUs (AMD EPYC, Intel Xeon).", "LDA relaxation in VASP, 2 runs (24 atoms): 190 to 320 s each on 16 vCPUs (AMD EPYC, Intel Xeon).", "LDA forces on displaced atoms in VASP, 2 runs (24 atoms): 302 to 532 s each on 16 vCPUs (AMD EPYC).", "PBEsol levels on a fine mesh in VASP, 2 runs (24 atoms): 229 to 258 s each on 16 vCPUs (AMD EPYC, Intel Xeon)."]}